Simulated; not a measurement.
{"formula": "Na2ZnF5", "space_group": "Immm", "property": "magnetic ordering temperature, exchange couplings and magnons", "method": {"name": "r²SCAN linear response, with a classical Monte Carlo", "program": "The DFT code and UppASD 6.0.2", "known_error": "Our tests had too few crystals with such spins to give its error, but a weak ferromagnet's temperature can be over ten times too high."}, "notes": ["These values belong to the calculated collinear order, which may well not be the real one, and another order would have others.", "The spins are turned slightly, with all the electrons free to relax, and the energy is mapped on E = −Σ J e·e over pairs of unit vectors, so a positive J favours parallel spins.", "The response is on a k-mesh of 1,024 points, with 92 empty bands and a smearing of 0.1 eV.", "The Curie–Weiss temperature is much rougher than an ordering temperature, and can have the wrong sign where couplings compete.", "An element's sites are numbered as they come in the structure.", "The remaining notes are on the crystal's structure and ground state.", "Without a U, r²SCAN can turn an insulating oxide or halide with moments into a metal.", "r²SCAN can give a metal moments that are too large, or that the real one lacks, and can choose the wrong order."], "caution": "Some of these results are doubtful; see the notes after them.", "values": {"curie_temperature_K": null}, "structure": {"cell": {"a": 3.841, "b": 5.293, "c": 10.201}, "sites": [["Na", "4i", 0, 0, 0.3227], ["Zn", "2a", 0, 0, 0], ["F", "2b", 0, 0.5, 0.5], ["F", "8l", 0, 0.2504, 0.1358]], "relaxed_in": "r²SCAN", "starting_structure": "a calculated one from the Alexandria database"}, "ground_state": {"method": "r²SCAN", "program": "dft", "energy_above_hull_meV_per_atom": 19, "magnetic_order": "ferromagnetic", "kind_of_order_is_decided_in_this_method": false}, "notes_on_the_results": {"notes": ["None of the figures below is given as a value, since its spins lie on molecules or small clusters, whose atoms turn together, and the model takes each atom for a spin of its own.", "An oxide or a halide without a gap is often a false metal, whose couplings can be far from the real crystal's.", "In this calculation it is a metal. Its spins are Zn 0.56 and F2 0.11 μB, with what they induce around them. The moment on F1 (0.12 μB) counts as induced, and not as a spin.", "The chief couplings in meV, each with the first atom's number of such neighbours: Zn–F2 +53.0 (4 at 1.92 Å), +0.8 (4 at 4.20 Å), −1.4 (8 at 4.29 Å); F2–F2 +7.1 (1 at 2.65 Å), +4.2 (1 at 2.65 Å), −0.27 (1 at 2.77 Å), +0.7 (2 at 3.02 Å), +14.7 (1 at 3.84 Å), +0.1 (3 at 3.84 Å); Zn–Zn +33.6 (2 at 3.84 Å).", "All of one atom's couplings add up to: Zn +265, F2 +77.9 meV. The model fades them out between 7 and 14 Å, and each sum is of the faded ones, though the chief couplings are given whole.", "In the model this order is stable against every small turn, so no spiral, canting or other order lies lower.", "In a classical Monte Carlo (UppASD) it orders at 139 K, against 581 K in mean field. Moments this small change their size as they turn, which the model leaves out, so the temperatures may be wrong by a factor of two or more. The Curie–Weiss temperature is +498 K.", "Magnons, by UppASD's linear spin-wave theory without anisotropy: their band is 2090 meV wide, and the stiffness D of ħω = Dq² is 253 meV Å², the geometric mean of three principal values that run from 55 to 780. That is an exchange stiffness A of 0.98 pJ/m. The higher magnons would be broadened by the electrons' spin flips. The model holds these small moments at a fixed size, so its magnons may be far off.", "The remaining notes are on the crystal's structure and ground state.", "The magnetic order is undecided, since the lowest states are too close to rank with confidence."]}, "run_times": {"this_property": ["r²SCAN single point (8 atoms, 135 k-points, spin-polarised, light settings): 7 s on 4 vCPUs (Intel Xeon).", "r²SCAN single point with exchange couplings (8 atoms, 1,024 k-points, spin-polarised): 55 min on 16 vCPUs (Intel Xeon).", "UppASD, classical Heisenberg Monte Carlo temperature scan with the model's ground state and spin waves (5 spins and 1,400 couplings per cell, supercells of some thousands of spins): 37 s on 16 vCPUs (AMD EPYC).", "Together these used 15 vCPU-hours."]}}